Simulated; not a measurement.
{"formula": "SrGaGe", "space_group": "P-6m2", "property": "electric field gradients and quadrupole couplings", "method": {"name": "r²SCAN", "program": "dft", "known_error": "In our tests on 74 crystals, 83 quadrupole couplings of various elements lay typically 10% from the measured ones, and within 25% four times in five, though small ones can be far off."}, "notes": ["The gradients are for atoms at rest. Vzz is the tensor's principal value of largest size. A coupling is the size of eQVzz/h, for the isotope's tabulated quadrupole moment Q (Stone, IAEA, INDC(NDS)-0833, 2021)."], "caution": "Some of these results are doubtful; see the notes after them.", "structure": {"cell": {"a": 4.265, "c": 4.714}, "sites": [["Sr", "1a", 0, 0, 0], ["Ga", "1d", "1/3", "2/3", 0.5], ["Ge", "1f", "2/3", "1/3", 0.5]], "relaxed_in": "r²SCAN", "starting_structure": "a calculated one from the Alexandria database"}, "values": {"sites": {"Sr": {"Vzz_1e21_V_per_m2": 1.78, "asymmetry": 0.0, "isotope": "87Sr", "quadrupole_coupling_size_MHz": 13.1, "highest_NQR_line_MHz": 2.19}, "Ga": {"Vzz_1e21_V_per_m2": -1.19, "asymmetry": 0.0, "Vzz_axis": "along c", "isotope": "69Ga", "quadrupole_coupling_size_MHz": 4.91, "highest_NQR_line_MHz": 2.46}, "Ge": {"Vzz_1e21_V_per_m2": -5.63, "asymmetry": 0.0, "isotope": "73Ge", "quadrupole_coupling_size_MHz": 26.7, "highest_NQR_line_MHz": 4.44}}}, "ground_state": {"method": "r²SCAN", "program": "dft", "energy_above_hull_meV_per_atom": 20, "magnetic_order": "none"}, "notes_on_the_results": {"notes": ["By Löwdin's projections, Ga's p orbital along the axis of Vzz holds 0.88 electrons, and the two across it 0.69 each on average. These counts move charge from anions to cations, so they compare only between sites with like neighbours, and to about 0.03 electron. In our tests an imbalance of under 0.2 electron followed the gradient poorly.", "At Sr and Ge, a coarser mesh of k-points may change the gradient by up to a quarter, or by 0.04 × 10²¹ V/m² where it is small.", "The remaining notes are on the crystal's structure and ground state.", "The crystal lies 20 meV per atom above another structure of this formula, one from the Materials Project in space group P6_3/mmc."]}, "run_times": {"this_property": ["r²SCAN single point with electric field gradients (3 atoms, 16,224 k-points): 21 s on 16 vCPUs (Intel Xeon).", "r²SCAN single point with electric field gradients (3 atoms, 6,137 k-points): 43 s on 4 vCPUs (Intel Xeon).", "r²SCAN single point (3 atoms, 3,584 k-points): 22 s on 4 vCPUs (Intel Xeon).", "Together these used 9.9 vCPU-minutes."]}}